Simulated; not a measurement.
{"material": "amorphous Ti₁O₁.₂₂N₀.₅₂ on 4H-SiC", "family": "amorphous insulators on GaN and silicon carbide", "design": {"channel": "4H-SiC", "host": "Ti", "guest": null, "share": 0.1, "nitrogen": 0.3}, "what": "one periodic stack of amorphous Ti₁O₁.₂₂N₀.₅₂ and 4H-SiC(0001), with two interfaces", "formula": "Ti37C120H24N22O53Si120", "method": "Quenched from the melt with the learned potential PET-MAD, and partly relaxed in r²SCAN with the channel's inner planes held. The barriers use this stack's line-up, HSE06 edges for the channel, and dielectric-dependent PBE0 edges for the vibrating glass. The channel is two mirrored halves, whose backs are capped with hydrogen and face each other across a gap.", "check_against_measurements": {"summary": "Barriers for holes were compared with 18 photoemission values from three groups, mostly of simple oxides on GaN. A change of insulator within one group's values was 0.63 eV off, against 1.03 eV for predicting no change, but among the metal oxides alone it was hardly better than predicting no change. Barriers for electrons failed the same check (1.6 eV off, no better than no change), and oxynitrides, the interface's own dipole and the other properties are unchecked.", "properties": {"barrier for holes": {"bar": "missed, with an error in a change of 0.63 eV, where 0.5 was allowed and predicting no change gives 1.03", "least_change_taken_as_resolved": "0.65 eV"}}, "failed": {"barrier for electrons": "an error in a change of 1.63 eV, against a bar of 0.50 and 1.60 for predicting no change"}}, "known_limit": "Against 12 measured cases on GaN and SiC, ten of this method's conduction edges were within about 0.8 eV, as often high as low. MgO's was about 3 eV too low, and that of an oxide of Al and Ti 1.5 eV too high. So a change in the barrier for electrons between insulators was no better than predicting none.", "caveats": ["By our own rule, a cell is partly crystallised if its cations' strongest Bragg peak is over half a perfect crystal's. Glassy ones have 0.15 to 0.4 of it, and some lie between.", "The hybrid's gaps of these glasses can miss those of real films by about 2 eV either way. Silica's is 9.9 eV against a measured 8.9 (Afanas'ev and Stesmans, 2000), and MgO's barriers on GaN are 2.3 eV for holes and 0.1 for electrons, against a measured 1.2 and 2.8 (Supardan and colleagues, 2019)."], "quench_ps": 13.8, "partly_crystallised": false, "strongest_bragg_peak_of_the_cations": 0.245, "barriers_ev": {"electrons": -0.959, "holes": 0.908}, "r2scan_gap_at_one_k_point_ev": 1.723, "largest_force_left_ev_angstrom": 0.082, "structure_from_learned_potential": {"lattice_angstrom": [[9.228, 5.328, 0.0], [-9.228, 5.328, 0.0], [0.0, 0.0, 42.703]], "sites_fractional": [["Si", 0.0024, 0.5036, 0.6427], ["Si", 0.1624, 0.8377, 0.6418], ["Si", 0.9967, 0.003, 0.642], ["Si", 0.1626, 0.3349, 0.6431], ["Si", 0.3328, 0.6676, 0.6418], ["Si", 0.3299, 0.1669, 0.6415], ["Si", 0.4985, 0.5012, 0.6415], ["Si", 0.6624, 0.8345, 0.6416], ["Si", 0.4965, 0.0024, 0.6419], ["Si", 0.663, 0.3334, 0.6421], ["Si", 0.8295, 0.665, 0.6414], ["Si", 0.829, 0.1672, 0.6421], ["C", 0.1669, 0.671, 0.6277], ["C", 0.3303, 0.0012, 0.6266], ["C", 0.1641, 0.1688, 0.6275], ["C", 0.3311, 0.4997, 0.6274], ["C", 0.4971, 0.835, 0.627], ["C", 0.4974, 0.3342, 0.6271], ["C", 0.6643, 0.6683, 0.6269], ["C", 0.83, 0.0004, 0.6272], ["C", 0.6642, 0.1684, 0.627], ["C", 0.8328, 0.4994, 0.6277], ["C", 0.9947, 0.8345, 0.6272], ["C", 0.9971, 0.3345, 0.6274], ["Si", 0.1669, 0.6676, 0.5832], ["Si", 0.3329, 1.0, 0.5828], ["Si", 0.1662, 0.1672, 0.5831], ["Si", 0.3328, 0.4996, 0.5831], ["Si", 0.4993, 0.8336, 0.5829], ["Si", 0.4994, 0.3333, 0.5828], ["Si", 0.6663, 0.6671, 0.5828], ["Si", 0.8328, 0.9999, 0.583], ["Si", 0.6664, 0.1672, 0.583], ["Si", 0.8334, 0.4994, 0.5832], ["Si", 0.9989, 0.8336, 0.5829], ["Si", 0.9994, 0.3336, 0.5832], ["C", 0.1667, 0.5, 0.5682], ["C", 0.3333, 0.8333, 0.5682], ["C", 0.1667, 1.0, 0.5682], ["C", 0.3333, 0.3333, 0.5682], ["C", 0.5, 0.6667, 0.5682], ["C", 0.5, 0.1667, 0.5682], ["C", 0.6667, 0.5, 0.5682], ["C", 0.8333, 0.8333, 0.5682], ["C", 0.6667, 1.0, 0.5682], ["C", 0.8333, 0.3333, 0.5682], ["C", 0.0, 0.6667, 0.5682], ["C", 0.0, 0.1667, 0.5682], ["Si", 0.1667, 0.5, 0.5238], ["Si", 0.3333, 0.8333, 0.5238], ["Si", 0.1667, 1.0, 0.5238], ["Si", 0.3333, 0.3333, 0.5238], ["Si", 0.5, 0.6667, 0.5238], ["Si", 0.5, 0.1667, 0.5238], ["Si", 0.6667, 0.5, 0.5238], ["Si", 0.8333, 0.8333, 0.5238], ["Si", 0.6667, 1.0, 0.5238], ["Si", 0.8333, 0.3333, 0.5238], ["Si", 0.0, 0.6667, 0.5238], ["Si", 0.0, 0.1667, 0.5238], ["C", 0.1667, 0.6667, 0.509], ["C", 0.3333, 0.0, 0.509], ["C", 0.1667, 0.1667, 0.509], ["C", 0.3333, 0.5, 0.509], ["C", 0.5, 0.8333, 0.509], ["C", 0.5, 0.3333, 0.509], ["C", 0.6667, 0.6667, 0.509], ["C", 0.8333, 0.0, 0.509], ["C", 0.6667, 0.1667, 0.509], ["C", 0.8333, 0.5, 0.509], ["C", 0.0, 0.8333, 0.509], ["C", 0.0, 0.3333, 0.509], ["Si", 0.1667, 0.6667, 0.4648], ["Si", 0.3333, 0.0, 0.4648], ["Si", 0.1667, 0.1667, 0.4648], ["Si", 0.3333, 0.5, 0.4648], ["Si", 0.5, 0.8333, 0.4648], ["Si", 0.5, 0.3333, 0.4648], ["Si", 0.6667, 0.6667, 0.4648], ["Si", 0.8333, 0.0, 0.4648], ["Si", 0.6667, 0.1667, 0.4648], ["Si", 0.8333, 0.5, 0.4648], ["Si", 0.0, 0.8333, 0.4648], ["Si", 0.0, 0.3333, 0.4648], ["C", 1.0, 0.5, 0.4502], ["C", 0.1667, 0.8333, 0.4502], ["C", 0.0, 0.0, 0.4502], ["C", 0.1667, 0.3333, 0.4502], ["C", 0.3333, 0.6667, 0.4502], ["C", 0.3333, 0.1667, 0.4502], ["C", 0.5, 0.5, 0.4502], ["C", 0.6667, 0.8333, 0.4502], ["C", 0.5, 1.0, 0.4502], ["C", 0.6667, 0.3333, 0.4502], ["C", 0.8333, 0.6667, 0.4502], ["C", 0.8333, 0.1667, 0.4502], ["Si", 1.0, 0.5, 0.4059], ["Si", 0.1667, 0.8333, 0.4059], ["Si", 0.0, 0.0, 0.4059], ["Si", 0.1667, 0.3333, 0.4059], ["Si", 0.3333, 0.6667, 0.4059], ["Si", 0.3333, 0.1667, 0.4059], ["Si", 0.5, 0.5, 0.4059], ["Si", 0.6667, 0.8333, 0.4059], ["Si", 0.5, 1.0, 0.4059], ["Si", 0.6667, 0.3333, 0.4059], ["Si", 0.8333, 0.6667, 0.4059], ["Si", 0.8333, 0.1667, 0.4059], ["C", 0.1667, 0.6667, 0.3911], ["C", 0.3333, 0.0, 0.3911], ["C", 0.1667, 0.1667, 0.3911], ["C", 0.3333, 0.5, 0.3911], ["C", 0.5, 0.8333, 0.3911], ["C", 0.5, 0.3333, 0.3911], ["C", 0.6667, 0.6667, 0.3911], ["C", 0.8333, 0.0, 0.3911], ["C", 0.6667, 0.1667, 0.3911], ["C", 0.8333, 0.5, 0.3911], ["C", 0.0, 0.8333, 0.3911], ["C", 0.0, 0.3333, 0.3911], ["H", 0.1667, 0.6667, 0.3661], ["H", 0.3333, 0.0, 0.3661], ["H", 0.1667, 0.1667, 0.3661], ["H", 0.3333, 0.5, 0.3661], ["H", 0.5, 0.8333, 0.3661], ["H", 0.5, 0.3333, 0.3661], ["H", 0.6667, 0.6667, 0.3661], ["H", 0.8333, 0.0, 0.3661], ["H", 0.6667, 0.1667, 0.3661], ["H", 0.8333, 0.5, 0.3661], ["H", 0.0, 0.8333, 0.3661], ["H", 0.0, 0.3333, 0.3661], ["Si", 0.9953, 0.4985, 0.999], ["Si", 0.166, 0.8369, 0.0], ["Si", 0.9978, 0.9986, 0.0014], ["Si", 0.1668, 0.334, 0.0012], ["Si", 0.3362, 0.6641, 0.9951], ["Si", 0.3346, 0.168, 0.9991], ["Si", 0.504, 0.4999, 0.0012], ["Si", 0.6683, 0.8329, 0.9995], ["Si", 0.4978, 0.9991, 0.9997], ["Si", 0.6664, 0.3338, 0.0003], ["Si", 0.8347, 0.6651, 0.9998], ["Si", 0.833, 0.1663, 0.0014], ["C", 0.1679, 0.6664, 0.0114], ["C", 0.3326, 0.0006, 0.0149], ["C", 0.1667, 0.1662, 0.0144], ["C", 0.3354, 0.5015, 0.014], ["C", 0.4989, 0.8309, 0.0129], ["C", 0.5, 0.3322, 0.0154], ["C", 0.6695, 0.6681, 0.0148], ["C", 0.8321, 0.9996, 0.0155], ["C", 0.6655, 0.166, 0.015], ["C", 0.8326, 0.4993, 0.0151], ["C", 0.9991, 0.8325, 0.0154], ["C", 0.9994, 0.3348, 0.0152], ["Si", 0.1674, 0.6666, 0.0576], ["Si", 0.3332, 0.0003, 0.0589], ["Si", 0.1671, 0.1666, 0.0588], ["Si", 0.3338, 0.5011, 0.0585], ["Si", 0.4992, 0.8323, 0.058], ["Si", 0.5, 0.3329, 0.0591], ["Si", 0.6675, 0.6672, 0.0589], ["Si", 0.8328, 0.9997, 0.0593], ["Si", 0.6662, 0.1665, 0.059], ["Si", 0.8333, 0.4999, 0.059], ["Si", 0.9998, 0.8331, 0.0592], ["Si", 0.9997, 0.3339, 0.0591], ["C", 0.1667, 0.5, 0.0736], ["C", 0.3333, 0.8333, 0.0736], ["C", 0.1667, 1.0, 0.0736], ["C", 0.3333, 0.3333, 0.0736], ["C", 0.5, 0.6667, 0.0736], ["C", 0.5, 0.1667, 0.0736], ["C", 0.6667, 0.5, 0.0736], ["C", 0.8333, 0.8333, 0.0736], ["C", 0.6667, 1.0, 0.0736], ["C", 0.8333, 0.3333, 0.0736], ["C", 0.0, 0.6667, 0.0736], ["C", 0.0, 0.1667, 0.0736], ["Si", 0.1667, 0.5, 0.1179], ["Si", 0.3333, 0.8333, 0.1179], ["Si", 0.1667, 1.0, 0.1179], ["Si", 0.3333, 0.3333, 0.1179], ["Si", 0.5, 0.6667, 0.1179], ["Si", 0.5, 0.1667, 0.1179], ["Si", 0.6667, 0.5, 0.1179], ["Si", 0.8333, 0.8333, 0.1179], ["Si", 0.6667, 1.0, 0.1179], ["Si", 0.8333, 0.3333, 0.1179], ["Si", 0.0, 0.6667, 0.1179], ["Si", 0.0, 0.1667, 0.1179], ["C", 0.1667, 0.6667, 0.1327], ["C", 0.3333, 0.0, 0.1327], ["C", 0.1667, 0.1667, 0.1327], ["C", 0.3333, 0.5, 0.1327], ["C", 0.5, 0.8333, 0.1327], ["C", 0.5, 0.3333, 0.1327], ["C", 0.6667, 0.6667, 0.1327], ["C", 0.8333, 0.0, 0.1327], ["C", 0.6667, 0.1667, 0.1327], ["C", 0.8333, 0.5, 0.1327], ["C", 0.0, 0.8333, 0.1327], ["C", 0.0, 0.3333, 0.1327], ["Si", 0.1667, 0.6667, 0.1769], ["Si", 0.3333, 0.0, 0.1769], ["Si", 0.1667, 0.1667, 0.1769], ["Si", 0.3333, 0.5, 0.1769], ["Si", 0.5, 0.8333, 0.1769], ["Si", 0.5, 0.3333, 0.1769], ["Si", 0.6667, 0.6667, 0.1769], ["Si", 0.8333, 0.0, 0.1769], ["Si", 0.6667, 0.1667, 0.1769], ["Si", 0.8333, 0.5, 0.1769], ["Si", 0.0, 0.8333, 0.1769], ["Si", 0.0, 0.3333, 0.1769], ["C", 1.0, 0.5, 0.1915], ["C", 0.1667, 0.8333, 0.1915], ["C", 0.0, 0.0, 0.1915], ["C", 0.1667, 0.3333, 0.1915], ["C", 0.3333, 0.6667, 0.1915], ["C", 0.3333, 0.1667, 0.1915], ["C", 0.5, 0.5, 0.1915], ["C", 0.6667, 0.8333, 0.1915], ["C", 0.5, 1.0, 0.1915], ["C", 0.6667, 0.3333, 0.1915], ["C", 0.8333, 0.6667, 0.1915], ["C", 0.8333, 0.1667, 0.1915], ["Si", 1.0, 0.5, 0.2358], ["Si", 0.1667, 0.8333, 0.2358], ["Si", 0.0, 0.0, 0.2358], ["Si", 0.1667, 0.3333, 0.2358], ["Si", 0.3333, 0.6667, 0.2358], ["Si", 0.3333, 0.1667, 0.2358], ["Si", 0.5, 0.5, 0.2358], ["Si", 0.6667, 0.8333, 0.2358], ["Si", 0.5, 1.0, 0.2358], ["Si", 0.6667, 0.3333, 0.2358], ["Si", 0.8333, 0.6667, 0.2358], ["Si", 0.8333, 0.1667, 0.2358], ["C", 0.1667, 0.6667, 0.2506], ["C", 0.3333, 0.0, 0.2506], ["C", 0.1667, 0.1667, 0.2506], ["C", 0.3333, 0.5, 0.2506], ["C", 0.5, 0.8333, 0.2506], ["C", 0.5, 0.3333, 0.2506], ["C", 0.6667, 0.6667, 0.2506], ["C", 0.8333, 0.0, 0.2506], ["C", 0.6667, 0.1667, 0.2506], ["C", 0.8333, 0.5, 0.2506], ["C", 0.0, 0.8333, 0.2506], ["C", 0.0, 0.3333, 0.2506], ["H", 0.1667, 0.6667, 0.2757], ["H", 0.3333, 0.0, 0.2757], ["H", 0.1667, 0.1667, 0.2757], ["H", 0.3333, 0.5, 0.2757], ["H", 0.5, 0.8333, 0.2757], ["H", 0.5, 0.3333, 0.2757], ["H", 0.6667, 0.6667, 0.2757], ["H", 0.8333, 0.0, 0.2757], ["H", 0.6667, 0.1667, 0.2757], ["H", 0.8333, 0.5, 0.2757], ["H", 0.0, 0.8333, 0.2757], ["H", 0.0, 0.3333, 0.2757], ["Ti", 0.9703, 0.3132, 0.875], ["O", 0.8116, 0.6412, 0.6795], ["O", 0.4284, 0.7229, 0.8905], ["O", 0.0043, 0.0202, 0.6807], ["O", 0.1455, 0.4415, 0.8509], ["Ti", 0.8939, 0.4012, 0.7558], ["Ti", 0.0635, 0.5371, 0.8243], ["O", 0.9769, 0.4836, 0.9601], ["O", 0.2605, 0.8318, 0.9074], ["O", 0.456, 0.5236, 0.838], ["N", 0.6701, 0.3383, 0.9595], ["O", 0.4143, 0.4321, 0.9075], ["Ti", 0.8365, 0.5133, 0.9301], ["O", 0.6496, 0.5145, 0.7876], ["O", 0.6873, 0.8262, 0.8482], ["O", 0.6001, 0.0599, 0.8589], ["Ti", 0.3612, 0.702, 0.7642], ["N", 0.0017, 0.9021, 0.8549], ["O", 0.1611, 0.9993, 0.9066], ["O", 0.2239, 0.2028, 0.8577], ["O", 0.6448, 0.6723, 0.9006], ["O", 0.3365, 0.6514, 0.6804], ["O", 0.6459, 0.3359, 0.6806], ["Ti", 0.3318, 0.1452, 0.8329], ["N", 0.2507, 0.5985, 0.802], ["Ti", 0.6775, 0.5045, 0.7057], ["O", 0.3913, 0.8984, 0.7791], ["O", 0.9552, 0.5369, 0.7867], ["O", 0.1556, 0.3364, 0.9632], ["O", 0.0139, 0.3531, 0.733], ["O", 0.1057, 0.1296, 0.7344], ["Ti", 0.3459, 0.0156, 0.9351], ["Ti", 0.2097, 0.8514, 0.7603], ["Ti", 0.1678, 0.5082, 0.7058], ["O", 0.8151, 0.7782, 0.7888], ["Ti", 0.1373, 0.8404, 0.8743], ["O", 0.818, 0.507, 0.7368], ["Ti", 0.6359, 0.2356, 0.8769], ["N", 0.5052, 0.1561, 0.9103], ["O", 0.1459, 0.8551, 0.6793], ["Ti", 0.5933, 0.8917, 0.8734], ["N", 0.5037, 0.0159, 0.6818], ["Ti", 0.5677, 0.0838, 0.7787], ["N", 0.2928, 0.0127, 0.7321], ["N", 0.5198, 0.5029, 0.9614], ["Ti", 0.8257, 0.9991, 0.9367], ["N", 0.8541, 0.6627, 0.9596], ["O", 0.5973, 0.1111, 0.7362], ["Ti", 0.1244, 0.9677, 0.7094], ["Ti", 0.2659, 0.4512, 0.8184], ["Ti", 0.7358, 0.9102, 0.771], ["N", 0.4919, 0.009, 0.9598], ["Ti", 0.2676, 0.6654, 0.9154], ["O", 0.1008, 0.6784, 0.8508], ["Ti", 0.5126, 0.6641, 0.71], ["O", 0.6837, 0.9826, 0.9095], ["O", 0.2946, 0.9806, 0.8499], ["N", 0.8346, 0.1643, 0.9607], ["O", 0.8119, 0.0264, 0.7347], ["N", 0.3492, 0.6558, 0.9537], ["Ti", 0.9848, 0.1801, 0.7067], ["O", 0.8921, 0.908, 0.9091], ["Ti", 0.8205, 0.7489, 0.8766], ["Ti", 0.0681, 0.0834, 0.8829], ["Ti", 0.4978, 0.6118, 0.9309], ["N", 0.1878, 0.076, 0.7991], ["Ti", 0.4962, 0.3541, 0.7737], ["O", 0.1623, 0.8584, 0.9615], ["O", 0.3274, 0.1572, 0.6799], ["O", 0.1046, 0.4815, 0.9075], ["O", 0.0312, 0.5212, 0.6807], ["N", 0.9315, 0.0441, 0.7915], ["Ti", 0.4907, 0.3358, 0.9359], ["O", 0.3287, 0.3558, 0.7859], ["N", 0.3446, 0.1747, 0.9587], ["O", 0.679, 0.8361, 0.9608], ["O", 0.0046, 0.8119, 0.7376], ["N", 0.6798, 0.013, 0.7965], ["O", 0.6635, 0.4381, 0.9041], ["O", 0.5145, 0.5143, 0.6802], ["Ti", 0.0133, 0.3265, 0.9385], ["N", 0.8207, 0.1479, 0.6821], ["Ti", 0.993, 0.8302, 0.9367], ["O", 0.5427, 0.8254, 0.7349], ["Ti", 0.5579, 0.4812, 0.8719], ["O", 0.7783, 0.2612, 0.7811], ["N", 0.9476, 0.6938, 0.9024], ["Ti", 0.8885, 0.6706, 0.7675], ["O", 0.3472, 0.5533, 0.7342], ["O", 0.6444, 0.8325, 0.6803], ["N", 0.0026, 0.1906, 0.909], ["O", 0.4865, 0.1963, 0.796], ["N", 0.1446, 0.3398, 0.6833], ["Ti", 0.6634, 0.1718, 0.9395], ["Ti", 0.0045, 0.9236, 0.8105], ["O", 0.9275, 0.1417, 0.8521], ["Ti", 0.6532, 0.0027, 0.7058], ["N", 0.2015, 0.6901, 0.7431], ["Ti", 0.1247, 0.1844, 0.7757], ["O", 0.5156, 0.2963, 0.8542], ["O", 0.8846, 0.3532, 0.8394], ["N", 0.727, 0.5981, 0.8488], ["O", 0.0683, 0.3134, 0.7968], ["N", 0.8098, 0.3004, 0.9043], ["O", 0.6492, 0.6353, 0.7296], ["Ti", 0.6315, 0.6569, 0.8165], ["O", 0.9797, 0.9842, 0.9631], ["Ti", 0.4578, 0.1374, 0.7079], ["Ti", 0.8715, 0.1705, 0.8117], ["O", 0.5534, 0.7275, 0.7881], ["O", 0.0566, 0.7895, 0.793], ["O", 0.5183, 0.3284, 0.7327]]}, "structure_after_r2scan": {"lattice_angstrom": [[9.228, 5.328, 0.0], [-9.228, 5.328, 0.0], [0.0, 0.0, 42.703]], "sites_fractional": [["Si", 0.0036, 0.5023, 0.6425], ["Si", 0.1652, 0.8361, 0.6416], ["Si", 0.9992, 0.0017, 0.6418], ["Si", 0.164, 0.3332, 0.6426], ["Si", 0.334, 0.6659, 0.6415], ["Si", 0.3315, 0.1647, 0.6412], ["Si", 0.5, 0.4998, 0.6411], ["Si", 0.6638, 0.8325, 0.6411], ["Si", 0.4995, 0.0009, 0.6416], ["Si", 0.6648, 0.3322, 0.6416], ["Si", 0.8312, 0.6638, 0.6413], ["Si", 0.8312, 0.1655, 0.6419], ["C", 0.1683, 0.6696, 0.6276], ["C", 0.3327, 0.9999, 0.6266], ["C", 0.1662, 0.1675, 0.6274], ["C", 0.3324, 0.4985, 0.6273], ["C", 0.4984, 0.8331, 0.6269], ["C", 0.4984, 0.3326, 0.6271], ["C", 0.666, 0.6669, 0.6268], ["C", 0.832, 0.9986, 0.6272], ["C", 0.6664, 0.1676, 0.6269], ["C", 0.8342, 0.4985, 0.6276], ["C", 0.9969, 0.8331, 0.6275], ["C", 0.9984, 0.3334, 0.6274], ["Si", 0.1672, 0.6674, 0.5831], ["Si", 0.3333, 0.9998, 0.5827], ["Si", 0.1667, 0.1671, 0.583], ["Si", 0.3329, 0.4992, 0.5829], ["Si", 0.4993, 0.8332, 0.5828], ["Si", 0.4994, 0.333, 0.5828], ["Si", 0.6666, 0.667, 0.5827], ["Si", 0.8331, 0.9995, 0.5829], ["Si", 0.6669, 0.1671, 0.5829], ["Si", 0.8337, 0.4992, 0.5831], ["Si", 0.9991, 0.8333, 0.583], ["Si", 0.9994, 0.3333, 0.5831], ["C", 0.1667, 0.5, 0.5682], ["C", 0.3333, 0.8333, 0.5682], ["C", 0.1667, 1.0, 0.5682], ["C", 0.3333, 0.3333, 0.5682], ["C", 0.5, 0.6667, 0.5682], ["C", 0.5, 0.1667, 0.5682], ["C", 0.6667, 0.5, 0.5682], ["C", 0.8333, 0.8333, 0.5682], ["C", 0.6667, 1.0, 0.5682], ["C", 0.8333, 0.3333, 0.5682], ["C", 0.0, 0.6667, 0.5682], ["C", 0.0, 0.1667, 0.5682], ["Si", 0.1667, 0.5, 0.5238], ["Si", 0.3333, 0.8333, 0.5238], ["Si", 0.1667, 1.0, 0.5238], ["Si", 0.3333, 0.3333, 0.5238], ["Si", 0.5, 0.6667, 0.5238], ["Si", 0.5, 0.1667, 0.5238], ["Si", 0.6667, 0.5, 0.5238], ["Si", 0.8333, 0.8333, 0.5238], ["Si", 0.6667, 1.0, 0.5238], ["Si", 0.8333, 0.3333, 0.5238], ["Si", 0.0, 0.6667, 0.5238], ["Si", 0.0, 0.1667, 0.5238], ["C", 0.1667, 0.6667, 0.509], ["C", 0.3333, 0.0, 0.509], ["C", 0.1667, 0.1667, 0.509], ["C", 0.3333, 0.5, 0.509], ["C", 0.5, 0.8333, 0.509], ["C", 0.5, 0.3333, 0.509], ["C", 0.6667, 0.6667, 0.509], ["C", 0.8333, 0.0, 0.509], ["C", 0.6667, 0.1667, 0.509], ["C", 0.8333, 0.5, 0.509], ["C", 0.0, 0.8333, 0.509], ["C", 0.0, 0.3333, 0.509], ["Si", 0.1667, 0.6667, 0.4648], ["Si", 0.3333, 0.0, 0.4648], ["Si", 0.1667, 0.1667, 0.4648], ["Si", 0.3333, 0.5, 0.4648], ["Si", 0.5, 0.8333, 0.4648], ["Si", 0.5, 0.3333, 0.4648], ["Si", 0.6667, 0.6667, 0.4648], ["Si", 0.8333, 0.0, 0.4648], ["Si", 0.6667, 0.1667, 0.4648], ["Si", 0.8333, 0.5, 0.4648], ["Si", 0.0, 0.8333, 0.4648], ["Si", 0.0, 0.3333, 0.4648], ["C", 1.0, 0.5, 0.4502], ["C", 0.1667, 0.8333, 0.4502], ["C", 0.0, 0.0, 0.4502], ["C", 0.1667, 0.3333, 0.4502], ["C", 0.3333, 0.6667, 0.4502], ["C", 0.3333, 0.1667, 0.4502], ["C", 0.5, 0.5, 0.4502], ["C", 0.6667, 0.8333, 0.4502], ["C", 0.5, 1.0, 0.4502], ["C", 0.6667, 0.3333, 0.4502], ["C", 0.8333, 0.6667, 0.4502], ["C", 0.8333, 0.1667, 0.4502], ["Si", 1.0, 0.5, 0.4059], ["Si", 0.1667, 0.8333, 0.4059], ["Si", 0.0, 0.0, 0.4059], ["Si", 0.1667, 0.3333, 0.4059], ["Si", 0.3333, 0.6667, 0.4059], ["Si", 0.3333, 0.1667, 0.4059], ["Si", 0.5, 0.5, 0.4059], ["Si", 0.6667, 0.8333, 0.4059], ["Si", 0.5, 1.0, 0.4059], ["Si", 0.6667, 0.3333, 0.4059], ["Si", 0.8333, 0.6667, 0.4059], ["Si", 0.8333, 0.1667, 0.4059], ["C", 0.1667, 0.6667, 0.3911], ["C", 0.3333, 0.0, 0.3911], ["C", 0.1667, 0.1667, 0.3911], ["C", 0.3333, 0.5, 0.3911], ["C", 0.5, 0.8333, 0.3911], ["C", 0.5, 0.3333, 0.3911], ["C", 0.6667, 0.6667, 0.3911], ["C", 0.8333, 0.0, 0.3911], ["C", 0.6667, 0.1667, 0.3911], ["C", 0.8333, 0.5, 0.3911], ["C", 0.0, 0.8333, 0.3911], ["C", 0.0, 0.3333, 0.3911], ["H", 0.1667, 0.6667, 0.3661], ["H", 0.3333, 0.0, 0.3661], ["H", 0.1667, 0.1667, 0.3661], ["H", 0.3333, 0.5, 0.3661], ["H", 0.5, 0.8333, 0.3661], ["H", 0.5, 0.3333, 0.3661], ["H", 0.6667, 0.6667, 0.3661], ["H", 0.8333, 0.0, 0.3661], ["H", 0.6667, 0.1667, 0.3661], ["H", 0.8333, 0.5, 0.3661], ["H", 0.0, 0.8333, 0.3661], ["H", 0.0, 0.3333, 0.3661], ["Si", 0.9969, 0.4983, 0.9993], ["Si", 0.1667, 0.8369, 1.0], ["Si", 0.9979, 0.9981, 0.0015], ["Si", 0.1675, 0.3332, 0.0015], ["Si", 0.3361, 0.6633, 0.996], ["Si", 0.3353, 0.1686, 0.999], ["Si", 0.5034, 0.4997, 0.0013], ["Si", 0.668, 0.8322, 0.9994], ["Si", 0.498, 0.999, 0.9997], ["Si", 0.6674, 0.3345, 0.0002], ["Si", 0.8348, 0.6644, 0.9997], ["Si", 0.8342, 0.1659, 0.0016], ["C", 0.1682, 0.6667, 0.0117], ["C", 0.333, 0.0007, 0.0148], ["C", 0.1668, 0.1655, 0.0143], ["C", 0.3351, 0.5004, 0.0144], ["C", 0.4995, 0.8311, 0.013], ["C", 0.5008, 0.3326, 0.0154], ["C", 0.6696, 0.6679, 0.0147], ["C", 0.8322, 0.9986, 0.0155], ["C", 0.6664, 0.1661, 0.0147], ["C", 0.8338, 0.4993, 0.0151], ["C", 0.9998, 0.8324, 0.0152], ["C", 0.0005, 0.3345, 0.0153], ["Si", 0.1674, 0.6666, 0.0578], ["Si", 0.3332, 0.0003, 0.0588], ["Si", 0.167, 0.1662, 0.0589], ["Si", 0.3338, 0.5007, 0.0587], ["Si", 0.4994, 0.8324, 0.0581], ["Si", 0.5, 0.3328, 0.0591], ["Si", 0.6676, 0.6671, 0.0589], ["Si", 0.8326, 0.9994, 0.0593], ["Si", 0.6664, 0.1665, 0.059], ["Si", 0.8333, 0.4998, 0.059], ["Si", 0.9998, 0.8329, 0.0591], ["Si", 0.9997, 0.3337, 0.0592], ["C", 0.1667, 0.5, 0.0736], ["C", 0.3333, 0.8333, 0.0736], ["C", 0.1667, 1.0, 0.0736], ["C", 0.3333, 0.3333, 0.0736], ["C", 0.5, 0.6667, 0.0736], ["C", 0.5, 0.1667, 0.0736], ["C", 0.6667, 0.5, 0.0736], ["C", 0.8333, 0.8333, 0.0736], ["C", 0.6667, 1.0, 0.0736], ["C", 0.8333, 0.3333, 0.0736], ["C", 0.0, 0.6667, 0.0736], ["C", 0.0, 0.1667, 0.0736], ["Si", 0.1667, 0.5, 0.1179], ["Si", 0.3333, 0.8333, 0.1179], ["Si", 0.1667, 1.0, 0.1179], ["Si", 0.3333, 0.3333, 0.1179], ["Si", 0.5, 0.6667, 0.1179], ["Si", 0.5, 0.1667, 0.1179], ["Si", 0.6667, 0.5, 0.1179], ["Si", 0.8333, 0.8333, 0.1179], ["Si", 0.6667, 1.0, 0.1179], ["Si", 0.8333, 0.3333, 0.1179], ["Si", 0.0, 0.6667, 0.1179], ["Si", 0.0, 0.1667, 0.1179], ["C", 0.1667, 0.6667, 0.1327], ["C", 0.3333, 0.0, 0.1327], ["C", 0.1667, 0.1667, 0.1327], ["C", 0.3333, 0.5, 0.1327], ["C", 0.5, 0.8333, 0.1327], ["C", 0.5, 0.3333, 0.1327], ["C", 0.6667, 0.6667, 0.1327], ["C", 0.8333, 0.0, 0.1327], ["C", 0.6667, 0.1667, 0.1327], ["C", 0.8333, 0.5, 0.1327], ["C", 0.0, 0.8333, 0.1327], ["C", 0.0, 0.3333, 0.1327], ["Si", 0.1667, 0.6667, 0.1769], ["Si", 0.3333, 0.0, 0.1769], ["Si", 0.1667, 0.1667, 0.1769], ["Si", 0.3333, 0.5, 0.1769], ["Si", 0.5, 0.8333, 0.1769], ["Si", 0.5, 0.3333, 0.1769], ["Si", 0.6667, 0.6667, 0.1769], ["Si", 0.8333, 0.0, 0.1769], ["Si", 0.6667, 0.1667, 0.1769], ["Si", 0.8333, 0.5, 0.1769], ["Si", 0.0, 0.8333, 0.1769], ["Si", 0.0, 0.3333, 0.1769], ["C", 1.0, 0.5, 0.1915], ["C", 0.1667, 0.8333, 0.1915], ["C", 0.0, 0.0, 0.1915], ["C", 0.1667, 0.3333, 0.1915], ["C", 0.3333, 0.6667, 0.1915], ["C", 0.3333, 0.1667, 0.1915], ["C", 0.5, 0.5, 0.1915], ["C", 0.6667, 0.8333, 0.1915], ["C", 0.5, 1.0, 0.1915], ["C", 0.6667, 0.3333, 0.1915], ["C", 0.8333, 0.6667, 0.1915], ["C", 0.8333, 0.1667, 0.1915], ["Si", 1.0, 0.5, 0.2358], ["Si", 0.1667, 0.8333, 0.2358], ["Si", 0.0, 0.0, 0.2358], ["Si", 0.1667, 0.3333, 0.2358], ["Si", 0.3333, 0.6667, 0.2358], ["Si", 0.3333, 0.1667, 0.2358], ["Si", 0.5, 0.5, 0.2358], ["Si", 0.6667, 0.8333, 0.2358], ["Si", 0.5, 1.0, 0.2358], ["Si", 0.6667, 0.3333, 0.2358], ["Si", 0.8333, 0.6667, 0.2358], ["Si", 0.8333, 0.1667, 0.2358], ["C", 0.1667, 0.6667, 0.2506], ["C", 0.3333, 0.0, 0.2506], ["C", 0.1667, 0.1667, 0.2506], ["C", 0.3333, 0.5, 0.2506], ["C", 0.5, 0.8333, 0.2506], ["C", 0.5, 0.3333, 0.2506], ["C", 0.6667, 0.6667, 0.2506], ["C", 0.8333, 0.0, 0.2506], ["C", 0.6667, 0.1667, 0.2506], ["C", 0.8333, 0.5, 0.2506], ["C", 0.0, 0.8333, 0.2506], ["C", 0.0, 0.3333, 0.2506], ["H", 0.1667, 0.6667, 0.2757], ["H", 0.3333, 0.0, 0.2757], ["H", 0.1667, 0.1667, 0.2757], ["H", 0.3333, 0.5, 0.2757], ["H", 0.5, 0.8333, 0.2757], ["H", 0.5, 0.3333, 0.2757], ["H", 0.6667, 0.6667, 0.2757], ["H", 0.8333, 0.0, 0.2757], ["H", 0.6667, 0.1667, 0.2757], ["H", 0.8333, 0.5, 0.2757], ["H", 0.0, 0.8333, 0.2757], ["H", 0.0, 0.3333, 0.2757], ["Ti", 0.9742, 0.3138, 0.8757], ["O", 0.8143, 0.6404, 0.6794], ["O", 0.4277, 0.7124, 0.894], ["O", 0.0127, 0.0214, 0.6807], ["O", 0.1509, 0.4373, 0.8506], ["Ti", 0.887, 0.3866, 0.7552], ["Ti", 0.0694, 0.5319, 0.8238], ["O", 0.9818, 0.4827, 0.9602], ["O", 0.2754, 0.8372, 0.9062], ["O", 0.4564, 0.5109, 0.836], ["N", 0.6712, 0.3379, 0.9594], ["O", 0.4214, 0.4332, 0.9067], ["Ti", 0.8459, 0.5149, 0.9298], ["O", 0.6215, 0.4633, 0.7866], ["O", 0.686, 0.8608, 0.8549], ["O", 0.6037, 0.0759, 0.8587], ["Ti", 0.3652, 0.6959, 0.7638], ["N", 0.9982, 0.8962, 0.855], ["O", 0.1591, 0.9915, 0.9071], ["O", 0.2269, 0.1965, 0.8585], ["O", 0.6482, 0.6685, 0.901], ["O", 0.3374, 0.6482, 0.6801], ["O", 0.6478, 0.3318, 0.6803], ["Ti", 0.3374, 0.1367, 0.8347], ["N", 0.2552, 0.5858, 0.801], ["Ti", 0.679, 0.5052, 0.7055], ["O", 0.4058, 0.8915, 0.7791], ["O", 0.9685, 0.5267, 0.7844], ["O", 0.1588, 0.3346, 0.9633], ["O", 0.0152, 0.3486, 0.7331], ["O", 0.1126, 0.1283, 0.7347], ["Ti", 0.3476, 0.018, 0.9346], ["Ti", 0.2335, 0.8632, 0.7605], ["Ti", 0.1683, 0.5018, 0.7051], ["O", 0.8246, 0.7484, 0.7855], ["Ti", 0.1253, 0.8249, 0.8761], ["O", 0.8238, 0.5052, 0.736], ["Ti", 0.644, 0.2516, 0.8786], ["N", 0.5082, 0.1574, 0.9105], ["O", 0.1576, 0.8556, 0.6794], ["Ti", 0.5745, 0.9092, 0.8771], ["N", 0.5131, 0.0148, 0.6817], ["Ti", 0.5814, 0.0791, 0.7786], ["N", 0.3151, 0.0295, 0.7329], ["N", 0.5184, 0.5011, 0.9614], ["Ti", 0.8293, 0.9992, 0.9371], ["N", 0.8527, 0.6599, 0.9593], ["O", 0.6127, 0.116, 0.7357], ["Ti", 0.152, 0.984, 0.7072], ["Ti", 0.2666, 0.4383, 0.8182], ["Ti", 0.7426, 0.898, 0.771], ["N", 0.4922, 0.0092, 0.9596], ["Ti", 0.266, 0.6642, 0.9169], ["O", 0.1004, 0.6729, 0.8499], ["Ti", 0.5119, 0.6605, 0.7089], ["O", 0.6782, 0.9915, 0.9119], ["O", 0.2939, 0.9727, 0.8511], ["N", 0.8369, 0.1639, 0.9608], ["O", 0.8177, 0.0213, 0.735], ["N", 0.3477, 0.6518, 0.9548], ["Ti", 0.9886, 0.1737, 0.7065], ["O", 0.8912, 0.9037, 0.9088], ["Ti", 0.7905, 0.7821, 0.8715], ["Ti", 0.0706, 0.0802, 0.8832], ["Ti", 0.4982, 0.613, 0.9311], ["N", 0.1939, 0.0673, 0.7993], ["Ti", 0.468, 0.3086, 0.7711], ["O", 0.1644, 0.8588, 0.9614], ["O", 0.328, 0.1505, 0.68], ["O", 0.1088, 0.4757, 0.9073], ["O", 0.0325, 0.5173, 0.6806], ["N", 0.9303, 0.0195, 0.7931], ["Ti", 0.4984, 0.3381, 0.9366], ["O", 0.3215, 0.3424, 0.784], ["N", 0.3492, 0.177, 0.9584], ["O", 0.6777, 0.8341, 0.9605], ["O", 0.0307, 0.8255, 0.7361], ["N", 0.6875, 0.002, 0.7966], ["O", 0.6712, 0.4394, 0.9023], ["O", 0.5157, 0.5109, 0.6799], ["Ti", 0.0171, 0.3246, 0.939], ["N", 0.826, 0.142, 0.682], ["Ti", 0.9918, 0.8246, 0.9368], ["O", 0.5461, 0.8207, 0.7346], ["Ti", 0.5598, 0.4862, 0.872], ["O", 0.7809, 0.2526, 0.7832], ["N", 0.9712, 0.6871, 0.9056], ["Ti", 0.9255, 0.6783, 0.7629], ["O", 0.3476, 0.5488, 0.7334], ["O", 0.6462, 0.8298, 0.6799], ["N", 0.0033, 0.1853, 0.9097], ["O", 0.4834, 0.1723, 0.7962], ["N", 0.1472, 0.3361, 0.6833], ["Ti", 0.6637, 0.1674, 0.9404], ["Ti", 0.0141, 0.9077, 0.8107], ["O", 0.9347, 0.1406, 0.8531], ["Ti", 0.6593, 0.9975, 0.7057], ["N", 0.2113, 0.6967, 0.743], ["Ti", 0.1193, 0.1683, 0.7765], ["O", 0.5208, 0.3022, 0.8539], ["O", 0.894, 0.3524, 0.8394], ["N", 0.7279, 0.6189, 0.8466], ["O", 0.0653, 0.295, 0.7974], ["N", 0.8165, 0.3046, 0.9049], ["O", 0.6489, 0.6325, 0.7291], ["Ti", 0.6264, 0.6101, 0.809], ["O", 0.9782, 0.9833, 0.9631], ["Ti", 0.4764, 0.1433, 0.7067], ["Ti", 0.8746, 0.1585, 0.8132], ["O", 0.5683, 0.7199, 0.7872], ["O", 0.0796, 0.7841, 0.792], ["O", 0.5237, 0.3271, 0.7307]]}, "definitions": "The barrier for holes is the channel's valence edge less the insulator's, and that for electrons is the insulator's conduction edge less the channel's. By our own rule, the glass's valence edge passes over one filled level for every 20 anions, which in oxides usually puts it 0.2 to 0.7 eV under the highest, and with nitrogen can put it further. Its conduction edge passes over up to as many empty levels that are spread over fewer than ten atoms.", "run_times": ["r²SCAN and HSE06 on the channel's crystal (8 atoms): 8 s on 16 vCPUs (Intel Xeon).", "melt, quench and vibrations of the glass with PET-MAD, 6 runs (107 atoms): 1,959 to 2,448 s each on 4 vCPUs (AMD EPYC).", "r²SCAN relaxation of the glass in the DFT code, 6 runs (107 atoms): 174 to 356 s each on 16 vCPUs (AMD EPYC).", "levels of the glass in the DFT code, once with HSE06 and twice with dielectric-dependent PBE0, 6 runs (107 atoms): 289 to 565 s each on 16 vCPUs (AMD EPYC).", "melt and quench of the insulator on the channel with PET-MAD, 10 runs (280 atoms): 668 to 1,707 s each on 16 vCPUs (AMD EPYC, Intel Xeon).", "r²SCAN relaxation of the stack in the DFT code, 10 runs (376 atoms): 231 to 382 s each on 16 vCPUs (AMD EPYC, Intel Xeon)."]}